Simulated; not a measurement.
{"formula": "LiCeIn2Br6", "space_group": "P2_1/c", "property": "magnetic ordering temperature, exchange couplings and magnons", "method": {"name": "r²SCAN+U (U = 1 eV on Ce) fit to collinear orders' energies, with a classical Monte Carlo", "program": "The DFT code and UppASD 6.0.2", "known_error": "Our tests had too few crystals with such spins to give its error."}, "notes": ["These values belong to the calculated collinear order, which may well not be the real one, and another order would have others.", "The couplings are from the energies of collinear orders, with the relaxed crystal held. 13 runs were made, in cells of up to 40 atoms. The k-meshes have 9 to 18 points.", "The remaining notes are on the crystal's structure and ground state.", "In our tests on UO₂, CeO₂ and CeF₃, the gap in r²SCAN+U was about 1 to 3 eV too narrow (against the measured gaps in Chen and Kaltsoyannis, J. Phys. Chem. C 126, 11426, 2022; Lukens et al., Chemical Science, 2023; and Itoh et al., Journal of Luminescence, 2009).", "r²SCAN+U can choose the wrong magnetic order, or give one to a crystal that really has none."], "caution": "Some of these results are doubtful; see the notes after them.", "structure": {"cell": {"a": 7.545, "b": 7.948, "c": 13.177, "beta": 124.28}, "sites": [["Li", "2a", 0, 0, 0], ["Ce", "2d", 0.5, 0, 0.5], ["In", "4e", 0.2193, 0.0797, 0.7418], ["Br", "4e", 0.1365, 0.1984, 0.4543], ["Br", "4e", 0.2535, 0.6922, 0.45], ["Br", "4e", 0.3428, 0.0188, 0.2413]], "relaxed_in": "r²SCAN+U (U = 1 eV on Ce)", "starting_structure": "a calculated one from the Alexandria database"}, "values": {"curie_temperature_K": null}, "ground_state": {"method": "r²SCAN+U", "program": "dft", "energy_above_hull_meV_per_atom": 35, "magnetic_order": "ferromagnetic", "kind_of_order_is_decided_in_this_method": false}, "notes_on_the_results": {"notes": ["Because of the f moments of Ce, none of the figures below is given as a value.", "They are fitted to E = −Σ J e·e over pairs of unit vectors, so a positive J favours parallel spins. There are 4 couplings, out to 7.9 Å, which take in those of longer bonds. The fit misses the energies by 0.00 meV per spin, where those energies span 0.02 meV per spin. The spins are Ce 1.0 μB, by the orders' net moments. Spin–orbit coupling is left out, and the functional describes the f moments of Ce badly, so what follows may be far from the truth.", "No coupling reaches 0.01 meV, so its spins are as good as free, and there are no values.", "The remaining notes are on the crystal's structure and ground state.", "The magnetic order is undecided, since the lowest states are too close to rank with confidence. The spins lie 7.5 Å or more apart and hardly couple, so they would be paramagnetic at all but the lowest temperatures."]}, "run_times": {"this_property": ["r²SCAN+U single point, 12 runs (spin-polarised): from 41 s (20 atoms, 18 k-points) to 1.9 min (40 atoms, 12 k-points) on 16 vCPUs (Intel Xeon), summing to 15 min.", "r²SCAN+U single point (20 atoms, 18 k-points, spin-polarised): 90 s on 4 vCPUs (Intel Xeon).", "Together these used 4.1 vCPU-hours."]}}